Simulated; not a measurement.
{"formula": "V2MnPd6", "space_group": "C2/m", "property": "orbital make-up of the electronic states", "method": {"name": "r²SCAN, with Löwdin's projections of the states", "program": "our DFT code", "known_error": "In our tests on 61 crystals, our DFT code and VASP agreed within 0.05 eV on a centre and 1 point on a share nine times in ten, but another choice of orbitals often changes a share by 10 to 60% of itself, and typically moves a centre by 0.1 eV, or by 0.3 for an early metal's d and 0.7 for a metal's p."}, "notes": ["Our DFT code projects the states on free atoms' orbitals, made orthogonal by Löwdin's method, and our own script averages over energy, so counts and shares are approximate.", "A shell's centre is the mean energy of the middle 80% of its filled states, over all its element's atoms, and its marks are the means around their 10% and 90% points. Its count includes its share of the bonds, so a formally empty shell has one too.", "Energies are from the Fermi level, and states are counted down to −12 eV, or −17 for V 3d. A shell may have gaps between its marks, so its centre is a mean and needn't be a level. Weight in a distant band can pull a mark far out, and the centre too.", "Densities of states are of both spins, and are converged to about 5%, except beside narrow peaks and in dips. Those at the Fermi level are averaged over about 0.1 eV, so beside a steep edge they take in its tail.", "The rest of the states lies in shells that aren't named, such as most elements' outer s, or in no orbital, as between the atoms. Most metals' empty p shells aren't projected on, so their neighbours' counts and shares take in part of that weight.", "The remaining notes are on the crystal's structure and ground state.", "r²SCAN can give a metal moments that are too large, or that the real one lacks, and can choose the wrong order."], "values": {"filled_shells": {"V 3d": {"electrons_per_atom": 3.7, "centre_eV": -1.83, "lower_mark_eV": -4.6, "upper_mark_eV": -0.2}, "Mn 3d": {"electrons_per_atom": 5.5, "centre_eV": -3.01, "lower_mark_eV": -4.8, "upper_mark_eV": -1.2}, "Pd 4d": {"electrons_per_atom": 9.3, "centre_eV": -3.23, "lower_mark_eV": -5.0, "upper_mark_eV": -1.3}}, "states_at_the_fermi_level_per_eV_per_atom": 0.9, "mean_states_per_eV_per_atom_in_ranges_from_the_fermi_level": {"−1.5 to 0 eV": 0.95, "−0.3 to 0 eV": 0.79, "0 to 0.3 eV": 0.81, "0 to 1.5 eV": 0.7}, "shares_at_the_fermi_level_percent": {"V 3d": 50, "Pd 4d": 32, "Mn 3d": 4, "the rest": 14}, "states_at_the_fermi_level_per_eV_per_atom_of_its_element": {"V 3d": 2.03, "Mn 3d": 0.34, "Pd 4d": 0.43}}, "structure": {"cell": {"a": 8.623, "b": 3.932, "c": 8.177, "beta": 107.29}, "sites": [["V", "4i", 0.3252, 0, 0.7698], ["Mn", "2a", 0, 0, 0], ["Pd", "4i", 0.0013, 0, 0.3241], ["Pd", "4i", 0.3345, 0, 0.446], ["Pd", "4i", 0.3363, 0, 0.1043]], "relaxed_in": "r²SCAN", "starting_structure": "a calculated one from the Alexandria database"}, "ground_state": {"method": "r²SCAN", "program": "our DFT code", "energy_above_hull_meV_per_atom": 68, "magnetic_order": "ferrimagnetic"}, "notes_on_the_results": {"notes": ["Within 1.5 eV of the Fermi level the density of states, per eV and atom and averaged over about 0.1 eV, is highest (1.39) at the lower end of that range. Within 1.5 eV of the Fermi level it is lowest (0.48) at +1.30 eV."]}, "run_times": {"this_property": ["Our DFT code, r²SCAN single point with density of states (9 atoms, 500 k-points, 3,249-point k-mesh for the density of states, spin-polarised): 2.0 min on 16 vCPUs (AMD EPYC)."]}}